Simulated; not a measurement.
{"material": "5 layers of WS₂, stacked as AbA CaC AcA CaC AbA", "series": ["5 layers of WS₂: the stacking changes"], "method": "Plane-wave PAW DFT in VASP, with static nuclei and a dipole correction, for a free-standing stack. It's relaxed in r²SCAN+rVV10 at 380 eV and 12×12 k-points, and again in each of rev-vdW-DF2, optB86b-vdW and LDA, on that method's own lattice. The lattice is the lone layer's. HSE06-D3(BJ) gives single points on the r²SCAN+rVV10 structures, at 350 eV and 6×6 k-points. Levels are generalised Kohn–Sham ones, on the mesh and the lines of symmetry, or for HSE06 on its mesh and at the main method's edges and valleys. Spin–orbit coupling is left out unless it's named, and starts with spin were tried in r²SCAN+rVV10. Each layer's type of structure is assumed, and it may never have been made in that form. The stacking is chosen, and keeps its threefold symmetry. It needn't be the lowest. The FFT grids are set by hand, so that compared runs share them, and VASP warns wherever one is under its accurate size.", "definitions": "A stacking's letters are its planes' sites from the bottom, with capitals for the anions and a space between layers. Two layers are parallel if the sites run the same way from the first plane of each to its second. The binding energy is against the layers alone on the same lattice, per area of one interface, and a spacing is between the facing planes of atoms. The potential's step is the electrostatic potential in the vacuum above less that below, and so is positive where the dipole points up. An electron's vacuum level is that much higher below than above. The polarisation is the dipole per area, which is ε₀ times the step. The moved electrons are those that cross the middle of a gap as the layers are put together.", "known_errors": ["Against measurements, r²SCAN+rVV10's mean absolute error, as a share of their mean, is 16% for the steps of BN's and four dichalcogenides' parallel stacks of 2 to 6 layers (chiefly Wang et al., arXiv:2108.07659, and Cao et al., arXiv:2407.20303; 14 values, mostly too low; 18% in changes between like cases, with 13 of 16 the right way; mark met); 0.3% for hexagonal layers' lattice constants, against their bulk crystals' (11 values, mostly too high; 2.2% in changes between like cases, with 53 of 53 the right way; mark met); 1.6% for the distances between layers' middles, against their bulk crystals' (13 values, mostly too high; 3.4% in changes between like cases, with 67 of 67 the right way; mark met). The marks are our own, and were set beforehand.", "r²SCAN+rVV10's steps are 10% off measured ones in bilayers and 20% in thicker stacks, for BN and dichalcogenides. It puts MoS₂'s above those of WS₂, MoSe₂ and WSe₂, where the one study of all four puts it lowest.", "The LDA has no long-range dispersion. Its binding energies in an early sample of bilayers differ from r²SCAN+rVV10's by 34% (144 cases, mostly below, and 50% at worst).", "Band edges and gaps weren't checked against measurements. These methods' gaps, HSE06's included, are usually under a free layer's quasiparticle gap."], "layers": [{"layer": "WS₂", "structure": "trigonal prismatic (H)", "r²SCAN+rVV10": {"own_lattice_constant_A": 3.173, "strain_percent": 0.0, "size_of_its_own_step_V": 0.0}}], "each_layer_against_the_one_below": ["parallel", "antiparallel", "antiparallel", "parallel"], "lattice_constant_A": {"r²SCAN+rVV10": 3.173, "rev-vdW-DF2": 3.17, "optB86b-vdW": 3.168, "LDA": 3.131}, "binding_energy_meV_per_A2": {"r²SCAN+rVV10": 22.52, "LDA": 12.37}, "spacings_from_the_bottom_A": {"r²SCAN+rVV10": [3.128, 3.127, 3.127, 3.128], "rev-vdW-DF2": [3.051, 3.055, 3.055, 3.051], "optB86b-vdW": [3.068, 3.075, 3.075, 3.068], "LDA": [2.943, 2.949, 2.949, 2.943]}, "potential's_step_mV": {"r²SCAN+rVV10": 0.0, "rev-vdW-DF2": 0.0, "optB86b-vdW": 0.0, "LDA": 0.0, "HSE06-D3(BJ)": 0.0}, "methods_agree_on_its_sign": "too small to tell", "polarisation_pC_per_m": {"r²SCAN+rVV10": 0.0, "rev-vdW-DF2": 0.0, "optB86b-vdW": 0.0, "LDA": 0.0, "HSE06-D3(BJ)": 0.0}, "rise_of_the_mean_potential_at_the_atoms_from_each_layer_to_the_next_mV": {"r²SCAN+rVV10": [60.5, 0.0, 0.0, -60.5], "rev-vdW-DF2": [68.3, 0.0, 0.0, -68.3], "rev-vdW-DF2 with spin–orbit coupling": [67.7, -0.2, 0.2, -67.7], "optB86b-vdW": [63.6, -0.1, 0.1, -63.6], "LDA": [89.5, -0.1, 0.1, -89.5], "HSE06": [54.2, 0.0, 0.0, -54.2]}, "electrons_moved_up_across_each_gap_1e12_per_cm2": {"r²SCAN+rVV10": [-1.71, 0.03, -0.03, 1.71]}, "gap_eV": {"r²SCAN+rVV10": 1.239, "rev-vdW-DF2": 1.065, "rev-vdW-DF2 with spin–orbit coupling": 0.992, "optB86b-vdW": 1.098, "LDA": 0.94, "HSE06": 1.695}, "valence_and_conduction_edges_against_the_vacuum_above_eV": {"r²SCAN+rVV10": [-5.378, -4.14], "rev-vdW-DF2": [-5.422, -4.357], "rev-vdW-DF2 with spin–orbit coupling": [-5.416, -4.424], "optB86b-vdW": [-5.389, -4.291], "LDA": [-5.36, -4.42], "HSE06": [-5.576, -3.882]}, "their_places": {"r²SCAN+rVV10": ["Γ, with 7%, 26%, 34%, 26% and 7% on the layers from the bottom", "0.53 of the way from Γ to K, with 5%, 25%, 38%, 25% and 5% on the layers from the bottom"], "rev-vdW-DF2 with spin–orbit coupling": ["Γ, with 7%, 26%, 34%, 26% and 7% on the layers from the bottom", "0.53 of the way from Γ to K, with 9%, 31%, 20%, 31% and 9% on the layers from the bottom"], "HSE06": ["Γ, with 7%, 26%, 34%, 26% and 7% on the layers from the bottom", "0.53 of the way from Γ to K, with 6%, 25%, 38%, 25% and 6% on the layers from the bottom"]}, "r²SCAN+rVV10_structure": {"cell_A": [[2.7482, -1.5867, 0.0], [2.7482, 1.5867, 0.0], [0.0, 0.0, 43.0]], "fractional_positions": {"S": "0.0000 0.0000 0.1726; 0.0000 0.0000 0.2454; 0.6667 0.6667 0.3181; 0.6667 0.6667 0.3909; 0.0000 0.0000 0.4636; 0.0000 0.0000 0.5364; 0.6667 0.6667 0.6091; 0.6667 0.6667 0.6819; 0.0000 0.0000 0.7546; 0.0000 0.0000 0.8274", "W": "0.3333 0.3333 0.2090; 0.0000 0.0000 0.3545; 0.6667 0.6667 0.5000; 0.0000 0.0000 0.6455; 0.3333 0.3333 0.7910"}}, "run_times": ["r²SCAN+rVV10 relaxation in VASP, 3 runs (3 atoms): 62 to 98 s each on 8 vCPUs (AMD EPYC).", "r²SCAN+rVV10 relaxation in VASP (15 atoms): 695 s on 16 vCPUs (AMD EPYC).", "r²SCAN+rVV10 single point and bands in VASP (15 atoms): 347 s on 32 vCPUs (AMD EPYC).", "rev-vdW-DF2 relaxation in VASP, 3 runs (3 to 15 atoms): 80 to 416 s each on 8 vCPUs (AMD EPYC).", "rev-vdW-DF2 single point and bands in VASP (15 atoms): 305 s on 16 vCPUs (AMD EPYC).", "rev-vdW-DF2 single point and bands with spin–orbit coupling in VASP (15 atoms): 921 s on 32 vCPUs (AMD EPYC).", "optB86b-vdW relaxation in VASP, 3 runs (3 to 15 atoms): 68 to 612 s each on 8 vCPUs (AMD EPYC).", "optB86b-vdW single point and bands in VASP (15 atoms): 273 s on 16 vCPUs (AMD EPYC).", "LDA relaxation in VASP, 3 runs (3 to 15 atoms): 35 to 665 s each on 8 vCPUs (AMD EPYC).", "LDA single point and bands in VASP (15 atoms): 359 s on 16 vCPUs (AMD EPYC).", "r²SCAN+rVV10 single points with spin in VASP (15 atoms): 1,400 s on 16 vCPUs (AMD EPYC).", "r²SCAN+rVV10 single points of the layers, together and alone, in VASP (15 atoms): 419 s on 16 vCPUs (AMD EPYC).", "HSE06-D3(BJ) single point in VASP (15 atoms): 1,467 s on 32 vCPUs (AMD EPYC)."]}